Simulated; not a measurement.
{"material": "amorphous Hf₅₀W₂₇Ba₂₃ oxide", "nominal_atomic_percent": {"Ba": 7.57, "Hf": 16.45, "O": 67.11, "W": 8.88}, "how_its_cells_were_made": "The learned potential PET-MAD-S 1.6 cooled 6 melts of about 101 atoms (starting temperature 4400 to 4500 K) at 98 to 99 K/ps, with its pressure corrected to DFT's, to 45% of their starting temperature, and then to 300 K in a few ps. VASP, in r²SCAN+rVV10 without spin, then relaxed each glass's atoms and volume at 0 K. Springs kept the hot anions from pairing. So fast a quench leaves more disorder than a real glass has, and the composition may really crystallise or unmix.", "cell": "Number 5 of 6. One cell's values scatter about the glass's.", "atoms_in_the_cell": {"Ba": 7, "Hf": 16, "O": 66, "W": 9}, "structure": {"method": "A learned potential's quench, last relaxed in r²SCAN+rVV10 by our DFT code.", "cubic_cell_side_angstrom": 11.375, "positions_angstrom": {"Ba": [[2.57, 3.29, 8.77], [7.98, 6.67, 0.94], [2.49, 10.64, 8.99], [7.58, 10.97, 1.73], [2.25, 8.75, 4.4], [9.68, 8.1, 9.24], [5.07, 6.91, 7.76]], "Hf": [[1.76, 1.19, 4.63], [1.81, 11.07, 1.52], [10.23, 10.42, 4.99], [3.32, 4.17, 4.59], [8.42, 4.68, 7.03], [8.21, 1.49, 5.57], [4.32, 1.7, 2.45], [6.26, 4.14, 3.25], [10.88, 1.99, 7.46], [0.81, 2.58, 1.5], [9.81, 7.0, 5.32], [9.53, 3.82, 4.03], [7.54, 9.64, 6.5], [5.6, 3.28, 6.48], [6.84, 1.68, 8.97], [7.78, 3.05, 0.72]], "O": [[9.74, 10.67, 10.23], [8.88, 4.74, 9.01], [8.06, 10.9, 5.0], [5.1, 2.25, 8.26], [3.63, 4.25, 10.85], [7.18, 8.56, 8.24], [9.3, 1.8, 3.97], [5.51, 6.4, 10.3], [5.58, 9.82, 5.62], [1.69, 4.5, 1.58], [6.46, 4.88, 7.26], [6.22, 4.66, 1.05], [3.01, 11.31, 3.22], [9.33, 1.87, 9.21], [9.94, 8.43, 0.76], [6.32, 8.9, 2.8], [3.23, 11.26, 5.88], [9.47, 9.09, 6.38], [4.56, 7.5, 4.69], [7.29, 8.98, 10.9], [1.17, 1.92, 6.47], [2.71, 1.78, 1.26], [8.52, 5.33, 5.04], [9.25, 7.42, 3.16], [9.77, 10.17, 2.94], [5.25, 4.75, 4.88], [6.4, 0.12, 10.37], [11.28, 3.76, 8.5], [7.0, 2.99, 4.79], [9.26, 6.49, 7.17], [3.98, 6.49, 1.31], [0.31, 0.66, 0.42], [7.21, 11.01, 8.06], [3.91, 1.95, 4.52], [4.83, 9.36, 9.31], [4.29, 3.7, 2.75], [5.94, 1.06, 6.01], [11.08, 5.98, 10.22], [0.33, 0.96, 9.1], [9.14, 4.43, 0.11], [7.39, 7.83, 5.4], [2.83, 8.39, 7.05], [0.88, 9.36, 2.16], [2.28, 5.85, 4.06], [11.29, 3.02, 11.02], [3.61, 3.86, 6.53], [11.04, 8.52, 4.44], [2.46, 5.99, 8.43], [10.96, 5.4, 4.45], [0.33, 6.82, 2.28], [6.89, 2.98, 10.39], [0.71, 10.92, 5.09], [2.82, 10.57, 0.02], [9.84, 0.53, 6.52], [7.56, 2.56, 7.3], [8.2, 4.07, 2.55], [10.9, 3.86, 2.51], [0.67, 1.12, 2.88], [6.56, 6.2, 3.1], [1.62, 3.27, 3.97], [5.5, 0.15, 3.37], [9.05, 1.48, 0.45], [6.28, 2.16, 1.92], [0.38, 7.0, 6.51], [9.69, 3.21, 6.15], [0.88, 8.48, 9.0]], "W": [[4.74, 5.41, 0.19], [1.57, 7.37, 7.78], [6.5, 9.84, 9.55], [4.84, 0.02, 5.06], [6.17, 7.66, 4.03], [10.36, 4.41, 10.02], [10.33, 0.91, 10.47], [0.87, 5.28, 3.0], [10.55, 8.58, 2.41]]}}, "density": {"method": "The volume that VASP's r²SCAN+rVV10 gave after the learned potential's quench.", "known_error": "It was 4% from the measured density (root mean square) in 45 oxide glasses and dense films.", "g_per_cm3": 7.37}, "thermal_conductivity": {"method": "Calculated by the harmonic theory of Allen and Feldman, in r²SCAN+rVV10 without spin, by our plane-wave PAW DFT code. That relaxed the cell's atoms again at its volume, to 0.003 eV/Å, and found its force constants by perturbation theory, at 500 eV and Γ. They were interpolated to 4×4×4 wavevectors, with the long-ranged forces of the Born charges. A mode's diffusivity sums its couplings to the others by the heat flux, and we gave that sum's delta function a Gaussian's standard deviation of 1 meV, which is four spacings of the lower half of the modes. The modes have Bose–Einstein statistics, and the structure is frozen at every temperature. Anharmonicity, the long free paths of sound waves, any electrons' heat and a film's interfaces are left out.", "known_error": "It usually reads low, and it failed its check on films. For about 55 bulk oxide glasses at room temperature, it gave a median 0.8 of the measured value, and 0.65 to 1.1 for eight in ten. About a quarter of those were measured as diffusivities, which we multiplied by our own heat capacities. For 19 oxide and nitride films the median was 0.8 too, but that range was 0.5 to 1.6, and it predicted the changes between one laboratory's films no better than assuming none. In–Zn and In–Ga–Zn oxides read 0.45 to 0.75, and no oxide of Hf or Zr could be checked. Other temperatures are nearly unchecked, and the cold values can be much lower still, as Si₃N₄'s was at 100 K.", "cautions": ["Some of these results are doubtful; see the notes after them."], "at_300_k_w_per_m_k": 0.492, "along_x_y_and_z_at_300_k_w_per_m_k": [0.528, 0.505, 0.444], "by_temperature_w_per_m_k": {"100 K": 0.282, "150 K": 0.358, "200 K": 0.416, "250 K": 0.46, "300 K": 0.492, "400 K": 0.534, "500 K": 0.559, "600 K": 0.574}, "notes_on_the_results": {"cautions": ["In this cell, some interpolated modes away from Γ are imaginary, and are left out."]}}, "dielectric_response": {"method": "Perturbation theory in r²SCAN+rVV10 by our DFT code, on a shifted 2×2×2 mesh, with the ions' part from the harmonic modes at Γ. One soft mode can dominate that part in a cell.", "known_error": "These weren't themselves checked against measurements. In 356 oxide cells both constants were a median 2% above those of a method in VASP, whose static constant erred by about 25% against measured oxides. That one was 1.6 to 1.8 times too high for five of nine films with much La or Zr, and only 0.4 to 0.6 of the four highest measured constants, those of Nb₂O₅, SrTa₂O₆, LaLuO₃ and a bismuth borate.", "electronic_dielectric_constant": 3.75, "static_dielectric_constant": 15.7, "mean_born_charges_e": {"Ba": 2.96, "Hf": 4.77, "O": -2.15, "W": 5.03}}, "run_times": ["r²SCAN+rVV10 relaxation, perturbation theory with a field and Allen–Feldman sums in our DFT code (98 atoms): 860 s on 16 vCPUs (AMD EPYC)."]}